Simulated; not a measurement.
{"formula": "MgCdSe2", "space_group": "R3m", "property": "Seebeck coefficient against doping and temperature", "of": {"carriers": "electrons"}, "method": {"name": "Boltzmann equation at a constant relaxation time, on HSE06's bands with spin–orbit coupling, as our own script fitted them to its levels and r²SCAN's", "program": "The DFT code and BoltzTraP2 26.3.1", "known_error": "In our only tests with gaps over 1 eV in r²SCAN, on three oxides and TiCoSb, whose gaps reach 2.2 eV, it fell short of all 14 measured coefficients, typically by a third."}, "notes": ["BoltzTraP2 interpolated the bands from 117 k-points that symmetry leaves distinct, and misses further points near the edges by about 1 meV.", "Each mass is that of one parabolic band with as many electrons and the same conductivity or Seebeck coefficient.", "The values without an axis are for grains of all orientations side by side.", "While one sign of carrier conducts, the coefficient depends on how the relaxation time changes with energy, and not on its length. The second set of values has scattering in proportion to the density of states, which in doped crystals missed measurements by more, nearly always falling short, and sometimes had the wrong sign.", "The highest power factor is sought among the dopings of 10¹⁷ to 10²¹ per cm³ that give the coefficient the carriers' own sign, and leave the Fermi level within 0.5 eV of the gap.", "Doping only moves the Fermi level in the static crystal's bands, which is crude at 10²¹ per cm³. Phonon drag and polarons are left out, and whether the crystal can be so doped or so heated isn't calculated.", "The remaining notes are on the crystal's structure and ground state.", "The gap in r²SCAN+rVV10 is typically 20 to 30% too narrow, by our tests."], "caution": "Some of these results are doubtful; see the notes after them.", "structure": {"cell": {"a": 4.256, "c": 20.802}, "sites": [["Mg", "3a", 0, 0, 0], ["Cd", "3a", 0, 0, 0.4979], ["Se", "3a", 0, 0, 0.3709], ["Se", "3a", 0, 0, 0.8768]], "relaxed_in": "r²SCAN+rVV10", "starting_structure": "a calculated one from the Alexandria database"}, "values": {"net_doping_per_cm3": [1e+18, 1e+19, 1e+20, 1e+21], "seebeck_coefficient_microvolt_per_K": {"300 K": [-261, -98, -26, null], "600 K": [-351, -167, -51, null], "900 K": [-406, -216, -75, null]}, "seebeck_coefficient_with_scattering_by_density_of_states_microvolt_per_K": {"300 K": [-212, -64, -9, null], "600 K": [-298, -120, -20, null], "900 K": [-349, -162, -33, null]}, "seebeck_coefficient_by_axis_microvolt_per_K": {"a": {"300 K": [-261, -98, -26, null], "600 K": [-350, -167, -51, null], "900 K": [-406, -216, -75, null]}, "c": {"300 K": [-261, -98, -26, null], "600 K": [-351, -168, -51, null], "900 K": [-406, -216, -75, null]}}, "conductivity_over_relaxation_time_1e18_per_ohm_m_s": {"300 K": [0.17, 1.6, 13, null], "600 K": [0.16, 1.5, 12, null], "900 K": [0.15, 1.5, 12, null]}, "conductivity_over_relaxation_time_by_axis_1e18_per_ohm_m_s": {"a": {"300 K": [0.17, 1.7, 13, null], "600 K": [0.16, 1.6, 13, null], "900 K": [0.16, 1.5, 12, null]}, "c": {"300 K": [0.16, 1.5, 12, null], "600 K": [0.15, 1.4, 12, null], "900 K": [0.14, 1.4, 11, null]}}, "fermi_level_above_the_conduction_band_bottom_eV": {"300 K": [-0.01, 0.1, 0.41, null], "600 K": [-0.08, 0.07, 0.4, null], "900 K": [-0.17, 0.03, 0.39, null]}, "conductivity_mass_in_electron_masses": {"300 K": [0.17, 0.18, 0.22, null], "600 K": [0.18, 0.18, 0.23, null], "900 K": [0.19, 0.19, 0.23, null]}, "seebeck_mass_in_electron_masses": {"300 K": [0.16, 0.16, 0.18, null], "600 K": [0.16, 0.17, 0.18, null], "900 K": [0.17, 0.17, 0.19, null]}, "highest_power_factor_over_relaxation_time_1e10_W_per_m_K2_s": {"300 K": 1.6, "600 K": 4.4, "900 K": 8.0}, "doping_at_that_power_factor_per_cm3": {"300 K": 5e+18, "600 K": 2e+19, "900 K": 3e+19}, "seebeck_coefficient_at_that_power_factor_microvolt_per_K": {"300 K": -135, "600 K": -134, "900 K": -137}, "gap_of_these_bands_eV": 2.18}, "ground_state": {"method": "r²SCAN+rVV10", "program": "dft", "energy_above_hull_meV_per_atom": 15, "magnetic_order": "none"}, "notes_on_the_results": {"notes": ["The bands are r²SCAN's, corrected by a fit to HSE06's own levels at 56 k-points. Near the edges the fit misses a point that is left out of it by about 1 meV, on average.", "The bands have a gap of 2.18 eV, against a gap of 1.78 eV in r²SCAN with spin–orbit coupling.", "Within 0.3 eV of their bottom, the conduction bands have minima at Γ (one valley).", "A null Seebeck coefficient at one doping is where the Fermi level would lie over 0.5 eV beyond the gap, which wasn't calculated."]}, "run_times": {"this_property": ["r²SCAN single point, 2 runs (4 atoms): 6 s (108 k-points) and 9 s (392 k-points) on 4 vCPUs (AMD EPYC).", "r²SCAN single point with band energies, 2 runs (4 atoms, 108 k-points): 6 s (bands at 3 k-points) and 9 s (bands at 68 k-points) on 4 vCPUs (AMD EPYC).", "r²SCAN+SOC single point with band energies, 5 runs (4 atoms, 108 k-points): from 12 s (bands at 3 k-points) to 26 s (bands at 66 k-points) on 4 vCPUs (AMD EPYC), summing to 90 s.", "Gaussian-process model of a hybrid's correction to the bands, 3 runs: 1 to 2 s each on 4 vCPUs (AMD EPYC), summing to 4 s.", "HSE06+SOC single point with band energies, 2 runs (4 atoms, 49 k-points, light settings): 62 s (bands at 20 k-points) and 73 s (bands at 28 k-points) on 16 vCPUs (AMD EPYC).", "BoltzTraP2, band interpolation and Boltzmann transport (4 atoms, 10 bands, 117 irreducible k-points): 18 s on 4 vCPUs (AMD EPYC).", "BoltzTraP2, band interpolation and search for valleys (4 atoms, 10 bands, 117 irreducible k-points): 16 s on 4 vCPUs (AMD EPYC).", "Together these used 47 vCPU-minutes."]}}